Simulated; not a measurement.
{"material": "amorphous Al₂Ca₂O₅ on 4H-SiC", "family": "amorphous insulators on GaN and silicon carbide", "design": {"channel": "4H-SiC", "host": "Ca", "guest": "Al", "share": 0.5, "nitrogen": 0}, "what": "one periodic stack of amorphous Al₂Ca₂O₅ and 4H-SiC(0001), with two interfaces", "formula": "Al24Ca24C120H24O72Si120", "method": "Quenched from the melt with the learned potential PET-MAD, and partly relaxed in r²SCAN with the channel's inner planes held. The barriers use this stack's line-up, HSE06 edges for the channel, and dielectric-dependent PBE0 edges for the vibrating glass. The channel is two mirrored halves, whose backs are capped with hydrogen and face each other across a gap.", "check_against_measurements": {"summary": "Barriers for holes were compared with 18 photoemission values from three groups, mostly of simple oxides on GaN. A change of insulator within one group's values was 0.63 eV off, against 1.03 eV for predicting no change, but among the metal oxides alone it was hardly better than predicting no change. Barriers for electrons failed the same check (1.6 eV off, no better than no change), and oxynitrides, the interface's own dipole and the other properties are unchecked.", "properties": {"barrier for holes": {"bar": "missed, with an error in a change of 0.63 eV, where 0.5 was allowed and predicting no change gives 1.03", "least_change_taken_as_resolved": "0.65 eV"}}, "failed": {"barrier for electrons": "an error in a change of 1.63 eV, against a bar of 0.50 and 1.60 for predicting no change"}}, "known_limit": "Against 12 measured cases on GaN and SiC, ten of this method's conduction edges were within about 0.8 eV, as often high as low. MgO's was about 3 eV too low, and that of an oxide of Al and Ti 1.5 eV too high. So a change in the barrier for electrons between insulators was no better than predicting none.", "caveats": ["By our own rule, a cell is partly crystallised if its cations' strongest Bragg peak is over half a perfect crystal's. Glassy ones have 0.15 to 0.4 of it, and some lie between.", "The hybrid's gaps of these glasses can miss those of real films by about 2 eV either way. Silica's is 9.9 eV against a measured 8.9 (Afanas'ev and Stesmans, 2000), and MgO's barriers on GaN are 2.3 eV for holes and 0.1 for electrons, against a measured 1.2 and 2.8 (Supardan and colleagues, 2019)."], "against_photoemission": "This very pair wasn't compared. In the check's Al₂O₃ on 4H-SiC, the insulator's conduction edge over the channel's valence edge is 0.82 eV below one group's measured value, and the barrier for holes is 0.71 eV above one group's measured value. In the check's Al₂Hf₂O₇ on 4H-SiC, the insulator's conduction edge over the channel's valence edge is 0.24 eV below one group's measured value, and the barrier for holes is 1.01 eV above one group's measured value. This design may miss by another amount.", "quench_ps": 13.8, "partly_crystallised": false, "strongest_bragg_peak_of_the_cations": 0.241, "barriers_ev": {"electrons": 1.87, "holes": 1.34}, "r2scan_gap_at_one_k_point_ev": 2.084, "largest_force_left_ev_angstrom": 0.032, "structure_from_learned_potential": {"lattice_angstrom": [[9.228, 5.328, 0.0], [-9.228, 5.328, 0.0], [0.0, 0.0, 47.707]], "sites_fractional": [["Si", 0.998, 0.5073, 0.5729], ["Si", 0.1685, 0.8393, 0.5732], ["Si", 0.0025, 0.008, 0.5745], ["Si", 0.159, 0.3334, 0.5758], ["Si", 0.3307, 0.668, 0.5742], ["Si", 0.3389, 0.1707, 0.5754], ["Si", 0.4955, 0.5013, 0.5748], ["Si", 0.6683, 0.8339, 0.5753], ["Si", 0.4947, 0.9976, 0.574], ["Si", 0.6645, 0.3399, 0.5735], ["Si", 0.8331, 0.6765, 0.5745], ["Si", 0.8288, 0.1712, 0.5747], ["C", 0.1674, 0.6716, 0.5602], ["C", 0.3335, 0.0043, 0.5607], ["C", 0.1702, 0.1719, 0.5625], ["C", 0.3281, 0.5001, 0.5621], ["C", 0.5006, 0.8335, 0.562], ["C", 0.4986, 0.3372, 0.561], ["C", 0.6634, 0.6676, 0.5613], ["C", 0.8329, 0.0048, 0.562], ["C", 0.6626, 0.1688, 0.5619], ["C", 0.8309, 0.5062, 0.5611], ["C", 0.0015, 0.8403, 0.5613], ["C", 0.9956, 0.3361, 0.5615], ["Si", 0.167, 0.6675, 0.5211], ["Si", 0.3332, 0.0009, 0.5213], ["Si", 0.1676, 0.1676, 0.5221], ["Si", 0.3322, 0.4998, 0.522], ["Si", 0.5002, 0.833, 0.5219], ["Si", 0.4995, 0.3339, 0.5215], ["Si", 0.6659, 0.6666, 0.5218], ["Si", 0.8332, 0.0008, 0.5219], ["Si", 0.6661, 0.1669, 0.5217], ["Si", 0.8326, 0.5013, 0.5215], ["Si", 0.0002, 0.8347, 0.5216], ["Si", 0.9993, 0.3335, 0.5217], ["C", 0.1667, 0.5, 0.5086], ["C", 0.3333, 0.8333, 0.5086], ["C", 0.1667, 1.0, 0.5086], ["C", 0.3333, 0.3333, 0.5086], ["C", 0.5, 0.6667, 0.5086], ["C", 0.5, 0.1667, 0.5086], ["C", 0.6667, 0.5, 0.5086], ["C", 0.8333, 0.8333, 0.5086], ["C", 0.6667, 1.0, 0.5086], ["C", 0.8333, 0.3333, 0.5086], ["C", 0.0, 0.6667, 0.5086], ["C", 0.0, 0.1667, 0.5086], ["Si", 0.1667, 0.5, 0.4689], ["Si", 0.3333, 0.8333, 0.4689], ["Si", 0.1667, 1.0, 0.4689], ["Si", 0.3333, 0.3333, 0.4689], ["Si", 0.5, 0.6667, 0.4689], ["Si", 0.5, 0.1667, 0.4689], ["Si", 0.6667, 0.5, 0.4689], ["Si", 0.8333, 0.8333, 0.4689], ["Si", 0.6667, 1.0, 0.4689], ["Si", 0.8333, 0.3333, 0.4689], ["Si", 0.0, 0.6667, 0.4689], ["Si", 0.0, 0.1667, 0.4689], ["C", 0.1667, 0.6667, 0.4557], ["C", 0.3333, 0.0, 0.4557], ["C", 0.1667, 0.1667, 0.4557], ["C", 0.3333, 0.5, 0.4557], ["C", 0.5, 0.8333, 0.4557], ["C", 0.5, 0.3333, 0.4557], ["C", 0.6667, 0.6667, 0.4557], ["C", 0.8333, 0.0, 0.4557], ["C", 0.6667, 0.1667, 0.4557], ["C", 0.8333, 0.5, 0.4557], ["C", 0.0, 0.8333, 0.4557], ["C", 0.0, 0.3333, 0.4557], ["Si", 0.1667, 0.6667, 0.4161], ["Si", 0.3333, 0.0, 0.4161], ["Si", 0.1667, 0.1667, 0.4161], ["Si", 0.3333, 0.5, 0.4161], ["Si", 0.5, 0.8333, 0.4161], ["Si", 0.5, 0.3333, 0.4161], ["Si", 0.6667, 0.6667, 0.4161], ["Si", 0.8333, 0.0, 0.4161], ["Si", 0.6667, 0.1667, 0.4161], ["Si", 0.8333, 0.5, 0.4161], ["Si", 0.0, 0.8333, 0.4161], ["Si", 0.0, 0.3333, 0.4161], ["C", 1.0, 0.5, 0.403], ["C", 0.1667, 0.8333, 0.403], ["C", 0.0, 0.0, 0.403], ["C", 0.1667, 0.3333, 0.403], ["C", 0.3333, 0.6667, 0.403], ["C", 0.3333, 0.1667, 0.403], ["C", 0.5, 0.5, 0.403], ["C", 0.6667, 0.8333, 0.403], ["C", 0.5, 1.0, 0.403], ["C", 0.6667, 0.3333, 0.403], ["C", 0.8333, 0.6667, 0.403], ["C", 0.8333, 0.1667, 0.403], ["Si", 1.0, 0.5, 0.3633], ["Si", 0.1667, 0.8333, 0.3633], ["Si", 0.0, 0.0, 0.3633], ["Si", 0.1667, 0.3333, 0.3633], ["Si", 0.3333, 0.6667, 0.3633], ["Si", 0.3333, 0.1667, 0.3633], ["Si", 0.5, 0.5, 0.3633], ["Si", 0.6667, 0.8333, 0.3633], ["Si", 0.5, 1.0, 0.3633], ["Si", 0.6667, 0.3333, 0.3633], ["Si", 0.8333, 0.6667, 0.3633], ["Si", 0.8333, 0.1667, 0.3633], ["C", 0.1667, 0.6667, 0.3501], ["C", 0.3333, 0.0, 0.3501], ["C", 0.1667, 0.1667, 0.3501], ["C", 0.3333, 0.5, 0.3501], ["C", 0.5, 0.8333, 0.3501], ["C", 0.5, 0.3333, 0.3501], ["C", 0.6667, 0.6667, 0.3501], ["C", 0.8333, 0.0, 0.3501], ["C", 0.6667, 0.1667, 0.3501], ["C", 0.8333, 0.5, 0.3501], ["C", 0.0, 0.8333, 0.3501], ["C", 0.0, 0.3333, 0.3501], ["H", 0.1667, 0.6667, 0.3277], ["H", 0.3333, 0.0, 0.3277], ["H", 0.1667, 0.1667, 0.3277], ["H", 0.3333, 0.5, 0.3277], ["H", 0.5, 0.8333, 0.3277], ["H", 0.5, 0.3333, 0.3277], ["H", 0.6667, 0.6667, 0.3277], ["H", 0.8333, 0.0, 0.3277], ["H", 0.6667, 0.1667, 0.3277], ["H", 0.8333, 0.5, 0.3277], ["H", 0.0, 0.8333, 0.3277], ["H", 0.0, 0.3333, 0.3277], ["Si", 0.001, 0.4999, 0.0014], ["Si", 0.1669, 0.8321, 0.0], ["Si", 0.0035, 0.003, 0.9997], ["Si", 0.1716, 0.3326, 0.0], ["Si", 0.3323, 0.6633, 0.0004], ["Si", 0.3371, 0.1698, 0.0006], ["Si", 0.5016, 0.5033, 0.9997], ["Si", 0.674, 0.836, 0.9984], ["Si", 0.5025, 0.0019, 0.007], ["Si", 0.6647, 0.3348, 0.9977], ["Si", 0.8302, 0.6663, 0.9974], ["Si", 0.8367, 0.1693, 0.9974], ["C", 0.1696, 0.6682, 0.0138], ["C", 0.334, 0.9997, 0.0132], ["C", 0.1688, 0.1666, 0.0142], ["C", 0.3347, 0.5012, 0.0135], ["C", 0.502, 0.8327, 0.0116], ["C", 0.5019, 0.3366, 0.013], ["C", 0.6681, 0.6688, 0.0129], ["C", 0.8356, 0.003, 0.0123], ["C", 0.6694, 0.169, 0.0126], ["C", 0.8328, 0.5009, 0.0122], ["C", 1.0, 0.8327, 0.0119], ["C", 0.0023, 0.3327, 0.0126], ["Si", 0.1668, 0.6665, 0.0531], ["Si", 0.3328, 0.0, 0.0536], ["Si", 0.1667, 0.1669, 0.053], ["Si", 0.3331, 0.4997, 0.0529], ["Si", 0.5006, 0.8325, 0.0531], ["Si", 0.5007, 0.3348, 0.0525], ["Si", 0.6676, 0.667, 0.0524], ["Si", 0.8342, 0.0007, 0.0522], ["Si", 0.668, 0.168, 0.053], ["Si", 0.8326, 0.5006, 0.0521], ["Si", 0.9992, 0.8326, 0.0522], ["Si", 0.0003, 0.3325, 0.0524], ["C", 0.1667, 0.5, 0.0659], ["C", 0.3333, 0.8333, 0.0659], ["C", 0.1667, 1.0, 0.0659], ["C", 0.3333, 0.3333, 0.0659], ["C", 0.5, 0.6667, 0.0659], ["C", 0.5, 0.1667, 0.0659], ["C", 0.6667, 0.5, 0.0659], ["C", 0.8333, 0.8333, 0.0659], ["C", 0.6667, 1.0, 0.0659], ["C", 0.8333, 0.3333, 0.0659], ["C", 0.0, 0.6667, 0.0659], ["C", 0.0, 0.1667, 0.0659], ["Si", 0.1667, 0.5, 0.1056], ["Si", 0.3333, 0.8333, 0.1056], ["Si", 0.1667, 1.0, 0.1056], ["Si", 0.3333, 0.3333, 0.1056], ["Si", 0.5, 0.6667, 0.1056], ["Si", 0.5, 0.1667, 0.1056], ["Si", 0.6667, 0.5, 0.1056], ["Si", 0.8333, 0.8333, 0.1056], ["Si", 0.6667, 1.0, 0.1056], ["Si", 0.8333, 0.3333, 0.1056], ["Si", 0.0, 0.6667, 0.1056], ["Si", 0.0, 0.1667, 0.1056], ["C", 0.1667, 0.6667, 0.1188], ["C", 0.3333, 0.0, 0.1188], ["C", 0.1667, 0.1667, 0.1188], ["C", 0.3333, 0.5, 0.1188], ["C", 0.5, 0.8333, 0.1188], ["C", 0.5, 0.3333, 0.1188], ["C", 0.6667, 0.6667, 0.1188], ["C", 0.8333, 0.0, 0.1188], ["C", 0.6667, 0.1667, 0.1188], ["C", 0.8333, 0.5, 0.1188], ["C", 0.0, 0.8333, 0.1188], ["C", 0.0, 0.3333, 0.1188], ["Si", 0.1667, 0.6667, 0.1583], ["Si", 0.3333, 0.0, 0.1583], ["Si", 0.1667, 0.1667, 0.1583], ["Si", 0.3333, 0.5, 0.1583], ["Si", 0.5, 0.8333, 0.1583], ["Si", 0.5, 0.3333, 0.1583], ["Si", 0.6667, 0.6667, 0.1583], ["Si", 0.8333, 0.0, 0.1583], ["Si", 0.6667, 0.1667, 0.1583], ["Si", 0.8333, 0.5, 0.1583], ["Si", 0.0, 0.8333, 0.1583], ["Si", 0.0, 0.3333, 0.1583], ["C", 1.0, 0.5, 0.1714], ["C", 0.1667, 0.8333, 0.1714], ["C", 0.0, 0.0, 0.1714], ["C", 0.1667, 0.3333, 0.1714], ["C", 0.3333, 0.6667, 0.1714], ["C", 0.3333, 0.1667, 0.1714], ["C", 0.5, 0.5, 0.1714], ["C", 0.6667, 0.8333, 0.1714], ["C", 0.5, 1.0, 0.1714], ["C", 0.6667, 0.3333, 0.1714], ["C", 0.8333, 0.6667, 0.1714], ["C", 0.8333, 0.1667, 0.1714], ["Si", 1.0, 0.5, 0.2111], ["Si", 0.1667, 0.8333, 0.2111], ["Si", 0.0, 0.0, 0.2111], ["Si", 0.1667, 0.3333, 0.2111], ["Si", 0.3333, 0.6667, 0.2111], ["Si", 0.3333, 0.1667, 0.2111], ["Si", 0.5, 0.5, 0.2111], ["Si", 0.6667, 0.8333, 0.2111], ["Si", 0.5, 1.0, 0.2111], ["Si", 0.6667, 0.3333, 0.2111], ["Si", 0.8333, 0.6667, 0.2111], ["Si", 0.8333, 0.1667, 0.2111], ["C", 0.1667, 0.6667, 0.2243], ["C", 0.3333, 0.0, 0.2243], ["C", 0.1667, 0.1667, 0.2243], ["C", 0.3333, 0.5, 0.2243], ["C", 0.5, 0.8333, 0.2243], ["C", 0.5, 0.3333, 0.2243], ["C", 0.6667, 0.6667, 0.2243], ["C", 0.8333, 0.0, 0.2243], ["C", 0.6667, 0.1667, 0.2243], ["C", 0.8333, 0.5, 0.2243], ["C", 0.0, 0.8333, 0.2243], ["C", 0.0, 0.3333, 0.2243], ["H", 0.1667, 0.6667, 0.2468], ["H", 0.3333, 0.0, 0.2468], ["H", 0.1667, 0.1667, 0.2468], ["H", 0.3333, 0.5, 0.2468], ["H", 0.5, 0.8333, 0.2468], ["H", 0.5, 0.3333, 0.2468], ["H", 0.6667, 0.6667, 0.2468], ["H", 0.8333, 0.0, 0.2468], ["H", 0.6667, 0.1667, 0.2468], ["H", 0.8333, 0.5, 0.2468], ["H", 0.0, 0.8333, 0.2468], ["H", 0.0, 0.3333, 0.2468], ["O", 0.8215, 0.179, 0.6106], ["Ca", 0.601, 0.094, 0.7479], ["O", 0.5039, 0.7758, 0.6769], ["Al", 0.1629, 0.6768, 0.6216], ["O", 0.8302, 0.8244, 0.9159], ["O", 0.1723, 0.1085, 0.9178], ["Ca", 0.2811, 0.7728, 0.6899], ["Al", 0.9001, 0.2665, 0.873], ["O", 0.7856, 0.5403, 0.709], ["Al", 0.9811, 0.1703, 0.6315], ["Ca", 0.8912, 0.0786, 0.6994], ["O", 0.8161, 0.6718, 0.9632], ["Al", 0.5283, 0.7453, 0.8879], ["Al", 0.0845, 0.8927, 0.6771], ["O", 0.32, 0.6516, 0.9647], ["Ca", 0.6929, 0.6648, 0.6854], ["O", 0.1361, 0.9612, 0.7784], ["Al", 0.6982, 0.7154, 0.941], ["Ca", 0.8515, 0.9239, 0.7621], ["Ca", 0.5557, 0.0328, 0.8231], ["O", 0.3674, 0.1725, 0.6102], ["O", 0.1258, 0.6252, 0.6557], ["O", 0.1096, 0.0568, 0.6898], ["Al", 0.3773, 0.5397, 0.9425], ["O", 0.0376, 0.3327, 0.7977], ["Al", 0.4654, 0.2885, 0.786], ["O", 0.6797, 0.838, 0.9645], ["O", 0.0731, 0.2703, 0.6638], ["O", 0.6853, 0.8334, 0.6096], ["Ca", 0.8407, 0.3722, 0.9376], ["O", 0.2923, 0.3189, 0.7105], ["Ca", 0.2142, 0.6353, 0.8357], ["O", 0.3449, 0.685, 0.8779], ["Al", 0.2112, 0.2361, 0.6789], ["O", 0.7288, 0.8741, 0.7185], ["O", 0.8424, 0.7071, 0.6081], ["O", 0.4411, 0.8542, 0.7311], ["O", 0.4798, 0.4859, 0.6089], ["O", 0.3276, 0.5472, 0.8113], ["O", 0.253, 0.9407, 0.6597], ["O", 0.9568, 0.1491, 0.887], ["O", 0.8114, 0.1672, 0.8413], ["O", 0.3295, 0.1586, 0.9672], ["O", 0.6608, 0.3275, 0.9646], ["O", 0.34, 0.8587, 0.8011], ["Ca", 0.6021, 0.9252, 0.6422], ["Ca", 0.8725, 0.5807, 0.7903], ["Al", 0.3115, 0.4811, 0.7224], ["O", 0.5003, 0.6069, 0.7226], ["Ca", 0.6194, 0.5135, 0.7454], ["O", 0.066, 0.4406, 0.8702], ["Ca", 0.4996, 0.5225, 0.8333], ["O", 0.0039, 0.5322, 0.6065], ["Al", 0.3721, 0.0319, 0.6317], ["O", 0.3417, 0.3127, 0.6535], ["O", 0.1287, 0.3157, 0.6097], ["O", 0.5481, 0.1333, 0.6504], ["O", 0.6345, 0.9317, 0.8962], ["O", 0.7933, 0.232, 0.7159], ["O", 0.1984, 0.0221, 0.8303], ["O", 0.4806, 0.9855, 0.6081], ["Al", 0.4946, 0.3644, 0.6324], ["Al", 0.1872, 0.5605, 0.8957], ["O", 0.7463, 0.1086, 0.7834], ["O", 0.2723, 0.26, 0.79], ["Ca", 0.5526, 0.0844, 0.8991], ["O", 0.8244, 0.3486, 0.6562], ["O", 0.5304, 0.6508, 0.9203], ["O", 0.836, 0.1788, 0.9638], ["O", 0.314, 0.6635, 0.6091], ["Al", 0.1304, 0.0839, 0.8028], ["O", 0.6618, 0.3445, 0.6084], ["Ca", 0.2881, 0.4913, 0.6428], ["O", 0.1731, 0.8196, 0.9657], ["Ca", 0.1986, 0.2732, 0.8864], ["O", 0.0763, 0.7889, 0.7071], ["O", 0.6168, 0.7235, 0.8587], ["O", 0.631, 0.4684, 0.657], ["Ca", 0.8175, 0.94, 0.8641], ["O", 0.1855, 0.8421, 0.6078], ["O", 0.4989, 0.5216, 0.9657], ["Al", 0.9393, 0.6597, 0.73], ["O", 0.2239, 0.5448, 0.7017], ["O", 0.0083, 0.5703, 0.7513], ["O", 0.913, 0.7988, 0.6588], ["O", 0.3713, 0.3048, 0.8555], ["O", 0.0204, 0.0194, 0.9655], ["Ca", 0.2063, 0.1169, 0.738], ["O", 0.9529, 0.0436, 0.8096], ["Al", 0.2233, 0.4014, 0.7903], ["Ca", 0.9682, 0.3202, 0.7513], ["Ca", 0.8345, 0.0348, 0.9277], ["O", 0.4803, 0.1873, 0.8122], ["O", 0.4425, 0.0565, 0.8611], ["Ca", 0.6575, 0.3108, 0.6898], ["O", 0.1207, 0.6523, 0.9167], ["Al", 0.8875, 0.1685, 0.8085], ["O", 0.0583, 0.7047, 0.8164], ["O", 0.0184, 0.5137, 0.9674], ["Ca", 0.0022, 0.4276, 0.6859], ["O", 0.8456, 0.7065, 0.7554], ["O", 0.8436, 0.0084, 0.65], ["Al", 0.1873, 0.1679, 0.9514], ["O", 0.7766, 0.2686, 0.8969], ["O", 0.488, 0.2447, 0.7514], ["O", 0.1965, 0.3288, 0.966], ["O", 0.9972, 0.0196, 0.6094], ["O", 0.2402, 0.4616, 0.9175], ["O", 0.2389, 0.4685, 0.7561], ["Al", 0.1884, 0.8801, 0.8066], ["Ca", 0.2639, 0.7002, 0.7634], ["Al", 0.1646, 0.6622, 0.9514], ["O", 0.0047, 0.1288, 0.7424], ["Al", 0.3761, 0.1533, 0.8437], ["O", 0.596, 0.4728, 0.7919], ["Ca", 0.863, 0.5672, 0.6415], ["Al", 0.7104, 0.2409, 0.6306], ["Ca", 0.0435, 0.8655, 0.9287], ["Al", 0.5425, 0.788, 0.7136], ["Al", 0.8559, 0.8652, 0.6287]]}, "structure_after_r2scan": {"lattice_angstrom": [[9.228, 5.328, 0.0], [-9.228, 5.328, 0.0], [0.0, 0.0, 47.707]], "sites_fractional": [["Si", 0.9978, 0.5044, 0.5731], ["Si", 0.1683, 0.8354, 0.5735], ["Si", 0.0016, 0.0041, 0.5746], ["Si", 0.158, 0.3296, 0.5759], ["Si", 0.3313, 0.665, 0.574], ["Si", 0.3381, 0.1667, 0.5754], ["Si", 0.4949, 0.497, 0.575], ["Si", 0.6678, 0.8305, 0.5751], ["Si", 0.4948, 0.9943, 0.5739], ["Si", 0.6646, 0.3355, 0.5737], ["Si", 0.8321, 0.6724, 0.5744], ["Si", 0.8285, 0.1678, 0.5747], ["C", 0.1671, 0.6684, 0.5602], ["C", 0.3329, 0.0008, 0.5607], ["C", 0.1696, 0.1684, 0.5626], ["C", 0.3279, 0.4967, 0.5622], ["C", 0.5006, 0.831, 0.5617], ["C", 0.4987, 0.3335, 0.5611], ["C", 0.6626, 0.6641, 0.5612], ["C", 0.8329, 0.0021, 0.5619], ["C", 0.6626, 0.1656, 0.5618], ["C", 0.8305, 0.5028, 0.5612], ["C", 0.0012, 0.837, 0.5615], ["C", 0.9953, 0.3337, 0.5615], ["Si", 0.167, 0.667, 0.5212], ["Si", 0.3331, 0.0004, 0.5215], ["Si", 0.1677, 0.167, 0.5223], ["Si", 0.332, 0.499, 0.5222], ["Si", 0.5003, 0.8325, 0.5219], ["Si", 0.4996, 0.3333, 0.5217], ["Si", 0.6655, 0.6658, 0.5219], ["Si", 0.8331, 0.0004, 0.522], ["Si", 0.666, 0.1663, 0.5218], ["Si", 0.8325, 0.5006, 0.5217], ["Si", 0.0004, 0.8342, 0.5218], ["Si", 0.9992, 0.3332, 0.5219], ["C", 0.1667, 0.5, 0.5086], ["C", 0.3333, 0.8333, 0.5086], ["C", 0.1667, 1.0, 0.5086], ["C", 0.3333, 0.3333, 0.5086], ["C", 0.5, 0.6667, 0.5086], ["C", 0.5, 0.1667, 0.5086], ["C", 0.6667, 0.5, 0.5086], ["C", 0.8333, 0.8333, 0.5086], ["C", 0.6667, 1.0, 0.5086], ["C", 0.8333, 0.3333, 0.5086], ["C", 0.0, 0.6667, 0.5086], ["C", 0.0, 0.1667, 0.5086], ["Si", 0.1667, 0.5, 0.4689], ["Si", 0.3333, 0.8333, 0.4689], ["Si", 0.1667, 1.0, 0.4689], ["Si", 0.3333, 0.3333, 0.4689], ["Si", 0.5, 0.6667, 0.4689], ["Si", 0.5, 0.1667, 0.4689], ["Si", 0.6667, 0.5, 0.4689], ["Si", 0.8333, 0.8333, 0.4689], ["Si", 0.6667, 1.0, 0.4689], ["Si", 0.8333, 0.3333, 0.4689], ["Si", 0.0, 0.6667, 0.4689], ["Si", 0.0, 0.1667, 0.4689], ["C", 0.1667, 0.6667, 0.4557], ["C", 0.3333, 0.0, 0.4557], ["C", 0.1667, 0.1667, 0.4557], ["C", 0.3333, 0.5, 0.4557], ["C", 0.5, 0.8333, 0.4557], ["C", 0.5, 0.3333, 0.4557], ["C", 0.6667, 0.6667, 0.4557], ["C", 0.8333, 0.0, 0.4557], ["C", 0.6667, 0.1667, 0.4557], ["C", 0.8333, 0.5, 0.4557], ["C", 0.0, 0.8333, 0.4557], ["C", 0.0, 0.3333, 0.4557], ["Si", 0.1667, 0.6667, 0.4161], ["Si", 0.3333, 0.0, 0.4161], ["Si", 0.1667, 0.1667, 0.4161], ["Si", 0.3333, 0.5, 0.4161], ["Si", 0.5, 0.8333, 0.4161], ["Si", 0.5, 0.3333, 0.4161], ["Si", 0.6667, 0.6667, 0.4161], ["Si", 0.8333, 0.0, 0.4161], ["Si", 0.6667, 0.1667, 0.4161], ["Si", 0.8333, 0.5, 0.4161], ["Si", 0.0, 0.8333, 0.4161], ["Si", 0.0, 0.3333, 0.4161], ["C", 1.0, 0.5, 0.403], ["C", 0.1667, 0.8333, 0.403], ["C", 0.0, 0.0, 0.403], ["C", 0.1667, 0.3333, 0.403], ["C", 0.3333, 0.6667, 0.403], ["C", 0.3333, 0.1667, 0.403], ["C", 0.5, 0.5, 0.403], ["C", 0.6667, 0.8333, 0.403], ["C", 0.5, 1.0, 0.403], ["C", 0.6667, 0.3333, 0.403], ["C", 0.8333, 0.6667, 0.403], ["C", 0.8333, 0.1667, 0.403], ["Si", 1.0, 0.5, 0.3633], ["Si", 0.1667, 0.8333, 0.3633], ["Si", 0.0, 0.0, 0.3633], ["Si", 0.1667, 0.3333, 0.3633], ["Si", 0.3333, 0.6667, 0.3633], ["Si", 0.3333, 0.1667, 0.3633], ["Si", 0.5, 0.5, 0.3633], ["Si", 0.6667, 0.8333, 0.3633], ["Si", 0.5, 1.0, 0.3633], ["Si", 0.6667, 0.3333, 0.3633], ["Si", 0.8333, 0.6667, 0.3633], ["Si", 0.8333, 0.1667, 0.3633], ["C", 0.1667, 0.6667, 0.3501], ["C", 0.3333, 0.0, 0.3501], ["C", 0.1667, 0.1667, 0.3501], ["C", 0.3333, 0.5, 0.3501], ["C", 0.5, 0.8333, 0.3501], ["C", 0.5, 0.3333, 0.3501], ["C", 0.6667, 0.6667, 0.3501], ["C", 0.8333, 0.0, 0.3501], ["C", 0.6667, 0.1667, 0.3501], ["C", 0.8333, 0.5, 0.3501], ["C", 0.0, 0.8333, 0.3501], ["C", 0.0, 0.3333, 0.3501], ["H", 0.1667, 0.6667, 0.3277], ["H", 0.3333, 0.0, 0.3277], ["H", 0.1667, 0.1667, 0.3277], ["H", 0.3333, 0.5, 0.3277], ["H", 0.5, 0.8333, 0.3277], ["H", 0.5, 0.3333, 0.3277], ["H", 0.6667, 0.6667, 0.3277], ["H", 0.8333, 0.0, 0.3277], ["H", 0.6667, 0.1667, 0.3277], ["H", 0.8333, 0.5, 0.3277], ["H", 0.0, 0.8333, 0.3277], ["H", 0.0, 0.3333, 0.3277], ["Si", 0.9987, 0.4969, 0.0015], ["Si", 0.1666, 0.8289, 0.9996], ["Si", 0.0023, 0.0012, 0.9999], ["Si", 0.1728, 0.3313, 0.0002], ["Si", 0.3304, 0.6598, 0.0002], ["Si", 0.3368, 0.1677, 0.0006], ["Si", 0.5025, 0.5016, 0.0001], ["Si", 0.6716, 0.8334, 0.9985], ["Si", 0.5023, 0.0007, 0.0068], ["Si", 0.6651, 0.3332, 0.9979], ["Si", 0.8297, 0.6648, 0.9978], ["Si", 0.8358, 0.1663, 0.9976], ["C", 0.1682, 0.6652, 0.0137], ["C", 0.3332, 0.9974, 0.0131], ["C", 0.1684, 0.165, 0.0142], ["C", 0.3351, 0.4995, 0.0137], ["C", 0.5001, 0.8305, 0.0115], ["C", 0.5015, 0.3344, 0.013], ["C", 0.6678, 0.6674, 0.0132], ["C", 0.8343, 0.0001, 0.0124], ["C", 0.6692, 0.1673, 0.0127], ["C", 0.8323, 0.4995, 0.0126], ["C", 0.0006, 0.8316, 0.0118], ["C", 0.0026, 0.3309, 0.0125], ["Si", 0.1666, 0.6661, 0.0529], ["Si", 0.3326, 0.9996, 0.0534], ["Si", 0.1667, 0.1668, 0.0529], ["Si", 0.3331, 0.4995, 0.0529], ["Si", 0.5001, 0.8322, 0.053], ["Si", 0.5006, 0.3344, 0.0524], ["Si", 0.6676, 0.6669, 0.0524], ["Si", 0.8339, 0.0001, 0.0521], ["Si", 0.6678, 0.1676, 0.0529], ["Si", 0.8323, 0.5003, 0.0521], ["Si", 0.9994, 0.8322, 0.052], ["Si", 0.0005, 0.332, 0.0523], ["C", 0.1667, 0.5, 0.0659], ["C", 0.3333, 0.8333, 0.0659], ["C", 0.1667, 1.0, 0.0659], ["C", 0.3333, 0.3333, 0.0659], ["C", 0.5, 0.6667, 0.0659], ["C", 0.5, 0.1667, 0.0659], ["C", 0.6667, 0.5, 0.0659], ["C", 0.8333, 0.8333, 0.0659], ["C", 0.6667, 1.0, 0.0659], ["C", 0.8333, 0.3333, 0.0659], ["C", 0.0, 0.6667, 0.0659], ["C", 0.0, 0.1667, 0.0659], ["Si", 0.1667, 0.5, 0.1056], ["Si", 0.3333, 0.8333, 0.1056], ["Si", 0.1667, 1.0, 0.1056], ["Si", 0.3333, 0.3333, 0.1056], ["Si", 0.5, 0.6667, 0.1056], ["Si", 0.5, 0.1667, 0.1056], ["Si", 0.6667, 0.5, 0.1056], ["Si", 0.8333, 0.8333, 0.1056], ["Si", 0.6667, 1.0, 0.1056], ["Si", 0.8333, 0.3333, 0.1056], ["Si", 0.0, 0.6667, 0.1056], ["Si", 0.0, 0.1667, 0.1056], ["C", 0.1667, 0.6667, 0.1188], ["C", 0.3333, 0.0, 0.1188], ["C", 0.1667, 0.1667, 0.1188], ["C", 0.3333, 0.5, 0.1188], ["C", 0.5, 0.8333, 0.1188], ["C", 0.5, 0.3333, 0.1188], ["C", 0.6667, 0.6667, 0.1188], ["C", 0.8333, 0.0, 0.1188], ["C", 0.6667, 0.1667, 0.1188], ["C", 0.8333, 0.5, 0.1188], ["C", 0.0, 0.8333, 0.1188], ["C", 0.0, 0.3333, 0.1188], ["Si", 0.1667, 0.6667, 0.1583], ["Si", 0.3333, 0.0, 0.1583], ["Si", 0.1667, 0.1667, 0.1583], ["Si", 0.3333, 0.5, 0.1583], ["Si", 0.5, 0.8333, 0.1583], ["Si", 0.5, 0.3333, 0.1583], ["Si", 0.6667, 0.6667, 0.1583], ["Si", 0.8333, 0.0, 0.1583], ["Si", 0.6667, 0.1667, 0.1583], ["Si", 0.8333, 0.5, 0.1583], ["Si", 0.0, 0.8333, 0.1583], ["Si", 0.0, 0.3333, 0.1583], ["C", 1.0, 0.5, 0.1714], ["C", 0.1667, 0.8333, 0.1714], ["C", 0.0, 0.0, 0.1714], ["C", 0.1667, 0.3333, 0.1714], ["C", 0.3333, 0.6667, 0.1714], ["C", 0.3333, 0.1667, 0.1714], ["C", 0.5, 0.5, 0.1714], ["C", 0.6667, 0.8333, 0.1714], ["C", 0.5, 1.0, 0.1714], ["C", 0.6667, 0.3333, 0.1714], ["C", 0.8333, 0.6667, 0.1714], ["C", 0.8333, 0.1667, 0.1714], ["Si", 1.0, 0.5, 0.2111], ["Si", 0.1667, 0.8333, 0.2111], ["Si", 0.0, 0.0, 0.2111], ["Si", 0.1667, 0.3333, 0.2111], ["Si", 0.3333, 0.6667, 0.2111], ["Si", 0.3333, 0.1667, 0.2111], ["Si", 0.5, 0.5, 0.2111], ["Si", 0.6667, 0.8333, 0.2111], ["Si", 0.5, 1.0, 0.2111], ["Si", 0.6667, 0.3333, 0.2111], ["Si", 0.8333, 0.6667, 0.2111], ["Si", 0.8333, 0.1667, 0.2111], ["C", 0.1667, 0.6667, 0.2243], ["C", 0.3333, 0.0, 0.2243], ["C", 0.1667, 0.1667, 0.2243], ["C", 0.3333, 0.5, 0.2243], ["C", 0.5, 0.8333, 0.2243], ["C", 0.5, 0.3333, 0.2243], ["C", 0.6667, 0.6667, 0.2243], ["C", 0.8333, 0.0, 0.2243], ["C", 0.6667, 0.1667, 0.2243], ["C", 0.8333, 0.5, 0.2243], ["C", 0.0, 0.8333, 0.2243], ["C", 0.0, 0.3333, 0.2243], ["H", 0.1667, 0.6667, 0.2468], ["H", 0.3333, 0.0, 0.2468], ["H", 0.1667, 0.1667, 0.2468], ["H", 0.3333, 0.5, 0.2468], ["H", 0.5, 0.8333, 0.2468], ["H", 0.5, 0.3333, 0.2468], ["H", 0.6667, 0.6667, 0.2468], ["H", 0.8333, 0.0, 0.2468], ["H", 0.6667, 0.1667, 0.2468], ["H", 0.8333, 0.5, 0.2468], ["H", 0.0, 0.8333, 0.2468], ["H", 0.0, 0.3333, 0.2468], ["O", 0.8201, 0.1727, 0.6105], ["Ca", 0.5945, 0.0734, 0.7477], ["O", 0.4898, 0.7449, 0.6757], ["Al", 0.1654, 0.6702, 0.6221], ["O", 0.8114, 0.8048, 0.9164], ["O", 0.1688, 0.0915, 0.9182], ["Ca", 0.2765, 0.759, 0.6901], ["Al", 0.8886, 0.2285, 0.873], ["O", 0.7748, 0.5224, 0.7091], ["Al", 0.9774, 0.1626, 0.6315], ["Ca", 0.8864, 0.0634, 0.6991], ["O", 0.8148, 0.6711, 0.9637], ["Al", 0.5083, 0.7135, 0.8881], ["Al", 0.0792, 0.8775, 0.677], ["O", 0.3118, 0.6389, 0.9646], ["Ca", 0.6875, 0.649, 0.6855], ["O", 0.1344, 0.9306, 0.7772], ["Al", 0.6784, 0.6973, 0.9422], ["Ca", 0.8365, 0.9055, 0.7614], ["Ca", 0.5487, 0.9951, 0.8215], ["O", 0.3669, 0.1651, 0.6102], ["O", 0.1398, 0.6057, 0.6555], ["O", 0.1085, 0.0434, 0.6893], ["Al", 0.3596, 0.5122, 0.9436], ["O", 0.0293, 0.3024, 0.7982], ["Al", 0.4576, 0.2592, 0.7852], ["O", 0.672, 0.8316, 0.9646], ["O", 0.0682, 0.259, 0.6639], ["O", 0.6834, 0.8274, 0.6093], ["Ca", 0.837, 0.3604, 0.937], ["O", 0.2774, 0.3065, 0.7105], ["Ca", 0.2006, 0.5987, 0.8351], ["O", 0.3272, 0.6548, 0.8777], ["Al", 0.2051, 0.2235, 0.6786], ["O", 0.7212, 0.8548, 0.7163], ["O", 0.8396, 0.7, 0.608], ["O", 0.4391, 0.8429, 0.7293], ["O", 0.4774, 0.4773, 0.6089], ["O", 0.3164, 0.4988, 0.8164], ["O", 0.2479, 0.9228, 0.6595], ["O", 0.9481, 0.1121, 0.8859], ["O", 0.8005, 0.1392, 0.8408], ["O", 0.3279, 0.1545, 0.9672], ["O", 0.6633, 0.3268, 0.9649], ["O", 0.3303, 0.8196, 0.7993], ["Ca", 0.5931, 0.9078, 0.6425], ["Ca", 0.8616, 0.5624, 0.7906], ["Al", 0.3021, 0.4663, 0.7245], ["O", 0.4909, 0.5898, 0.7231], ["Ca", 0.6088, 0.4933, 0.7458], ["O", 0.0493, 0.4061, 0.8707], ["Ca", 0.4966, 0.486, 0.835], ["O", 0.0044, 0.5307, 0.6068], ["Al", 0.3669, 0.0194, 0.6314], ["O", 0.3362, 0.3013, 0.6534], ["O", 0.1264, 0.3096, 0.6098], ["O", 0.5431, 0.1218, 0.6507], ["O", 0.6167, 0.8998, 0.8961], ["O", 0.7895, 0.2145, 0.7159], ["O", 0.1916, 0.9876, 0.8293], ["O", 0.4815, 0.9802, 0.608], ["Al", 0.4885, 0.3526, 0.6323], ["Al", 0.1722, 0.5285, 0.8957], ["O", 0.7394, 0.0733, 0.7828], ["O", 0.2636, 0.2267, 0.7893], ["Ca", 0.5386, 0.0528, 0.8979], ["O", 0.8216, 0.3386, 0.6564], ["O", 0.5118, 0.6279, 0.9211], ["O", 0.8334, 0.1727, 0.964], ["O", 0.3164, 0.6601, 0.6087], ["Al", 0.1228, 0.049, 0.8018], ["O", 0.662, 0.3363, 0.6085], ["Ca", 0.2917, 0.4873, 0.6422], ["O", 0.1713, 0.8116, 0.9651], ["Ca", 0.1905, 0.2433, 0.8848], ["O", 0.0655, 0.7675, 0.7065], ["O", 0.601, 0.6854, 0.8606], ["O", 0.6253, 0.4537, 0.6568], ["Ca", 0.8047, 0.8888, 0.8692], ["O", 0.1879, 0.8366, 0.6081], ["O", 0.5025, 0.5205, 0.966], ["Al", 0.9278, 0.6407, 0.7302], ["O", 0.2061, 0.5405, 0.7096], ["O", 0.9906, 0.547, 0.7518], ["O", 0.9087, 0.7872, 0.6585], ["O", 0.3675, 0.266, 0.8556], ["O", 0.0182, 0.0181, 0.9657], ["Ca", 0.2, 0.1009, 0.7381], ["O", 0.947, 0.0132, 0.8081], ["Al", 0.2162, 0.3698, 0.7922], ["Ca", 0.9633, 0.2998, 0.7521], ["Ca", 0.8143, 0.0224, 0.9272], ["O", 0.4713, 0.1501, 0.8099], ["O", 0.4377, 0.0209, 0.8591], ["Ca", 0.6533, 0.2955, 0.6903], ["O", 0.1079, 0.6221, 0.9168], ["Al", 0.8801, 0.1367, 0.8087], ["O", 0.0499, 0.6756, 0.8164], ["O", 0.0104, 0.5068, 0.9676], ["Ca", 0.0002, 0.4151, 0.6863], ["O", 0.8333, 0.6884, 0.7553], ["O", 0.8387, 0.9989, 0.6498], ["Al", 0.1854, 0.1608, 0.9509], ["O", 0.7705, 0.2234, 0.8995], ["O", 0.4808, 0.2239, 0.7498], ["O", 0.2059, 0.3296, 0.966], ["O", 0.9948, 0.0129, 0.6095], ["O", 0.2286, 0.4309, 0.917], ["O", 0.2388, 0.4484, 0.759], ["Al", 0.1833, 0.8471, 0.8055], ["Ca", 0.2444, 0.6737, 0.7591], ["Al", 0.1579, 0.6507, 0.9512], ["O", 0.9965, 0.1082, 0.7418], ["Al", 0.3701, 0.117, 0.842], ["O", 0.5886, 0.442, 0.7921], ["Ca", 0.8542, 0.5536, 0.6406], ["Al", 0.7059, 0.2297, 0.631], ["Ca", 0.024, 0.8526, 0.9313], ["Al", 0.5345, 0.7687, 0.7125], ["Al", 0.8529, 0.8573, 0.6287]]}, "definitions": "The barrier for holes is the channel's valence edge less the insulator's, and that for electrons is the insulator's conduction edge less the channel's. By our own rule, the glass's valence edge passes over one filled level for every 20 anions, which in oxides usually puts it 0.2 to 0.7 eV under the highest, and with nitrogen can put it further. Its conduction edge passes over up to as many empty levels that are spread over fewer than ten atoms.", "run_times": ["r²SCAN and HSE06 on the channel's crystal (8 atoms): 8 s on 16 vCPUs (Intel Xeon).", "melt, quench and vibrations of the glass with PET-MAD, 6 runs (117 atoms): 2,950 to 3,845 s each on 4 vCPUs (AMD EPYC).", "r²SCAN relaxation of the glass in the DFT code, 6 runs (117 atoms): 93 to 807 s each on 16 vCPUs (AMD EPYC, Intel Xeon).", "levels of the glass in the DFT code, once with HSE06 and twice with dielectric-dependent PBE0, 6 runs (117 atoms): 237 to 385 s each on 16 vCPUs (AMD EPYC, Intel Xeon).", "melt and quench of the insulator on the channel with PET-MAD, 10 runs (288 atoms): 717 to 1,830 s each on 16 vCPUs (AMD EPYC, Intel Xeon).", "r²SCAN relaxation of the stack in the DFT code, 10 runs (384 atoms): 203 to 526 s each on 16 vCPUs (AMD EPYC, Intel Xeon)."]}